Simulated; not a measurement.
{"what": "The passage of one Fe atom through monolayer 1H-MoSe₂ with no defect.", "series": ["Metals through monolayer 1H-MoSe₂ with no defect (the metal changes)", "Fe through openings in monolayer 1H-MoSe₂ (the opening changes)", "Fe through sheets with no defect (the sheet changes)"], "method": "Plane-wave PAW DFT in our DFT code, with a smooth cutoff about 510 eV, Gaussian smearing of 0.01 eV, a dipole correction and a search for lower electronic states at each minimum and top. Structures, and every value that names no other method, are from r²SCAN+rVV10 on Γ alone, at its own lattice constant. The values of HSE06+rVV10, rev-vdW-DF2, RPBE are single points at those structures, and not their own minima or saddles. HSE06's rVV10 has our DFT code's own fitted damping. RPBE has no dispersion. Each value under energies includes the change that r²SCAN+rVV10 gave on a Γ-centred 3×3 k-mesh. The periodic cell is neutral, with one guest, and the sheet free-standing, with no substrate, metal film or field. Energies are static, with no zero-point or thermal terms, and with collinear spin and no spin–orbit coupling.", "search": "The learned potential PET-MAD-S 1.6 proposed the structures: it dropped the atom on up to ten spots of each face (or of one, where they're alike) and put it at 16 random places in the sheet, all within 2.5 Å of the cell's middle, and relaxed 7 ways through, of which 2 had their minima relaxed in DFT. The minima and tops given here were then relaxed in r²SCAN+rVV10, with every atom free and the cell fixed, the tops by a climbing elastic band. The atom was also dropped on any of the usual sites that those lacked in r²SCAN+rVV10 itself. The path is the lowest over all those hops, which may be joined through copies by symmetry. Hops that looked far lower than the highest weren't climbed. No path was tried on which the atom stays behind in place of one of the sheet's, so a lower route may exist.", "lab_check": "The barriers are unchecked, as we found no measured one for a metal's passage through a known opening. Against related measurements, mostly on supported sheets or bulk crystals, r²SCAN+rVV10 missed two of our marks. Taking a top under the free atom's energy plus 0.3 eV as passable, it gave 4 of 5 reported outcomes (3 of them inferred with DFT's help), but not the only one that was blocked, Au at bilayer silica. For K on graphene it gave a binding 46% (0.46 eV) stronger, and a height just over 7% lower, than those on graphite, against marks of 25% and 7%. It met our marks on 6 bond lengths in graphene's holes (1.2% off on average; 4 are EXAFS fits of N-doped carbon powders) and on adatoms' sites and magnetism (5 of 6 right, but not Co's site).", "known_errors": "The search can miss a lower path or minimum. A second one, with other random starts and twice the effort, moved 5 of 58 random cases' barriers by over 0.1 eV: one down by 0.4 eV (53%), and four up by 8 to 14%. Another learned potential led DFT to a barrier over 0.1 eV lower in 2 of 27 (by 4 to 5%), and to such a deeper minimum in 1 of 28 (by 7% of its binding). Cells about twice as large moved 10 barriers by 0.05 eV on average (1.5% of their mean, but 45% of the smallest), and their binding energies by up to 7%, though the cases that depend most on the k-mesh weren't among them. In 4 cases VASP, on the same structures, differed by up to 0.02 eV in the barrier (at most 8%) and up to 0.13 eV in the binding energy (29% of that one).", "definitions": "A minimum counts if the guest has pulled none of the sheet's atoms from its place, or else only where no other was found. A landing is the lowest such one that an atom dropped from that side relaxed into, which can lie within the sheet, or at which the proposed paths stopped at over 2.2 Å from the middle on that side, if the way from there has the same top. A barrier is the path's top over that landing, so it leaves out the energy to get away again afterwards. The binding energy is the free atom's and the empty sheet's, less that of the deepest minimum that counts, which needn't lie on the path. A height is over the sheet's middle plane, as that lies about the atom. The solid metal is bcc Fe.", "empty_sheet": {"cell": "Mo27Se54", "unstrained_lattice_constant_A": 3.304, "faces_are_alike": true, "widest_straight_channel_radius_to_the_nuclei_A": 1.91, "cell_moment_muB": {"r²SCAN+rVV10": 0.0, "HSE06+rVV10": 0.0, "rev-vdW-DF2": 0.0, "RPBE": 0.0}, "highest_filled_and_lowest_empty_level_from_the_upper_vacuum_eV": {"r²SCAN+rVV10": [-5.58, -4.01], "HSE06+rVV10": [-5.81, -3.87]}}, "free_atom_moment_muB": {"r²SCAN+rVV10": 4.0, "HSE06+rVV10": 4.0, "rev-vdW-DF2": 4.0, "RPBE": 4.0}, "energies": {"barrier_from_above_eV": {"r²SCAN+rVV10": 0.9, "HSE06+rVV10": 0.85, "rev-vdW-DF2": 0.7, "RPBE": 0.81}, "binding_energy_eV": {"r²SCAN+rVV10": 1.67, "HSE06+rVV10": 0.73, "rev-vdW-DF2": 1.86, "RPBE": 1.17}, "top_over_the_free_atom_eV": {"r²SCAN+rVV10": -0.77, "HSE06+rVV10": 0.12, "rev-vdW-DF2": -1.15, "RPBE": -0.36}, "deepest_minimum_over_the_solid_metal_eV": {"r²SCAN+rVV10": 3.21}, "top_over_the_solid_metal_eV": {"r²SCAN+rVV10": 4.12}}, "agreement": {"barrier_from_above": "The 4 functionals span 0.20 eV (22% of r²SCAN+rVV10's value), and agree on the sign.", "binding_energy": "The 4 functionals span 1.13 eV (68% of r²SCAN+rVV10's value), and agree on the sign.", "top_over_the_free_atom": "The 4 functionals span 1.27 eV (165% of r²SCAN+rVV10's value), and differ in sign."}, "rates": {"about": "log₁₀ of the passages a second of an atom at the upper landing, by Arrhenius's law with an assumed, and not calculated, attempt frequency of 10¹³ per second. It leaves out getting away on the far side, and the atom's leaving by easier ways.", "at_100_C": {"r²SCAN+rVV10": 0.8, "HSE06+rVV10": 1.5, "rev-vdW-DF2": 3.5, "RPBE": 2.1, "spread_in_decades": 2.7}, "at_400_C": {"r²SCAN+rVV10": 6.3, "HSE06+rVV10": 6.6, "rev-vdW-DF2": 7.8, "RPBE": 6.9, "spread_in_decades": 1.5}}, "landing_from_above": {"height_A": 2.59, "nearest_neighbours_A": {"Se": [2.26, 2.26, 2.26], "Mo": [2.59]}, "guest_hirshfeld_moment_muB": 2.49, "guest_bader_charge_e": 0.57, "largest_move_of_a_sheet_atom_A": 0.22, "cell_moment_muB": {"r²SCAN+rVV10": 2.0, "HSE06+rVV10": 2.0, "rev-vdW-DF2": 2.0, "RPBE": 2.0}, "highest_filled_and_lowest_empty_level_from_the_upper_vacuum_eV": {"r²SCAN+rVV10": [-4.65, -3.84], "HSE06+rVV10": [-4.55, -3.7]}}, "top_of_the_path": {"height_A": 1.7, "nearest_neighbours_A": {"Mo": [2.17], "Se": [2.22, 2.22, 2.7]}, "guest_hirshfeld_moment_muB": 2.41, "guest_bader_charge_e": 0.46, "sheet_bonds_opened": ["Mo–Se from 2.53 to 3.38 Å", "Mo–Se from 2.53 to 3.38 Å"], "largest_move_of_a_sheet_atom_A": 0.68, "cell_moment_muB": {"r²SCAN+rVV10": 2.0, "HSE06+rVV10": 2.0, "rev-vdW-DF2": 2.0, "RPBE": 2.0}, "highest_filled_and_lowest_empty_level_from_the_upper_vacuum_eV": {"r²SCAN+rVV10": [-4.95, -4.15], "HSE06+rVV10": [-5.42, -3.82]}, "energy_of_bending_the_sheet_alone_eV": 3.44}, "path": {"about": "From above to below, in r²SCAN+rVV10, without the finer mesh. Energies count from the landing from above, and the images' include the smearing's entropy.", "steps": [{"minimum_eV": 0.0, "height_A": 2.59, "nearest_neighbours_A": {"Se": [2.26, 2.26, 2.26], "Mo": [2.59]}}, {"hop": "climbed", "top_eV": 0.88, "images_height_A": [2.59, 2.28, 1.7, 1.4, 1.09, 0.42, -0.01], "images_eV": [0.0, 0.53, 0.88, 0.53, 0.43, 0.28, 0.31], "images_cell_moment_muB": [2.0, 2.0, 2.0, 2.0, 2.0, 2.0, 2.0]}, {"minimum_eV": 0.31, "height_A": -0.01, "nearest_neighbours_A": {"Mo": [2.29, 2.29, 2.29], "Se": [2.49, 2.49, 2.49, 2.5, 2.5, 2.5]}}, {"hop": "a copy of another by symmetry", "top_eV": 0.88, "images_height_A": [0.01, -0.42, -1.09, -1.4, -1.7, -2.28, -2.59], "images_eV": [0.31, 0.28, 0.43, 0.53, 0.88, 0.53, 0.0], "images_cell_moment_muB": [2.0, 2.0, 2.0, 2.0, 2.0, 2.0, 2.0]}, {"minimum_eV": 0.0, "height_A": -2.59, "nearest_neighbours_A": {"Se": [2.26, 2.26, 2.26], "Mo": [2.59]}}], "higher_paths_tops_eV": [1.82]}, "structures": {"about": "Cartesian positions in Å, from r²SCAN+rVV10, of the guest and of 24 of the sheet's atoms about its way.", "cell": [[14.866, 8.583, 0.0], [-14.866, 8.583, 0.0], [0.0, 0.0, 17.0]], "empty": ["Mo 3.30 1.91 0.00", "Se -3.30 3.81 1.66", "Se -3.30 3.81 -1.66", "Mo 0.00 1.91 0.00", "Se 1.65 0.95 1.66", "Se 1.65 0.95 -1.66", "Mo -1.65 4.77 0.00", "Se 0.00 3.81 1.66", "Se 0.00 3.81 -1.66", "Mo 1.65 4.77 0.00", "Se 3.30 3.81 1.66", "Se 3.30 3.81 -1.66", "Mo -1.65 -0.95 0.00", "Se 0.00 -1.91 1.66", "Se 0.00 -1.91 -1.66", "Mo 1.65 -0.95 0.00", "Se 3.30 -1.91 -1.66", "Se -3.30 -1.91 1.66", "Se -3.30 -1.91 -1.66", "Se -4.96 0.95 1.66", "Se -4.96 0.95 -1.66", "Mo -3.30 1.91 0.00", "Se -1.65 0.95 1.66", "Se -1.65 0.95 -1.66"], "landing_from_above": ["Fe 0.00 1.91 2.69", "Mo 3.33 1.93 0.02", "Se -3.33 3.83 1.68", "Se -3.30 3.81 -1.64", "Mo 0.00 1.91 0.10", "Se 1.80 0.87 1.80", "Se 1.63 0.97 -1.57", "Mo -1.68 4.78 0.02", "Se 0.00 3.99 1.80", "Se 0.00 3.79 -1.57", "Mo 1.68 4.78 0.02", "Se 3.33 3.83 1.68", "Se 3.30 3.81 -1.64", "Mo -1.65 -0.98 0.02", "Se 0.00 -1.94 1.68", "Se 0.00 -1.90 -1.64", "Mo 1.65 -0.98 0.02", "Se 3.29 -1.90 -1.66", "Se -3.33 -1.94 1.65", "Se -3.29 -1.90 -1.66", "Se -5.00 0.95 1.65", "Se -4.94 0.96 -1.66", "Mo -3.33 1.93 0.02", "Se -1.80 0.87 1.80", "Se -1.63 0.97 -1.57"], "top_of_the_path": ["Fe -0.64 2.28 1.79", "Mo 3.33 1.89 -0.04", "Se -3.33 3.83 1.79", "Se -3.25 3.79 -1.50", "Mo 0.15 1.82 -0.17", "Se 1.69 0.93 1.62", "Se 1.79 0.87 -1.81", "Mo -1.64 4.82 0.17", "Se 0.11 4.35 2.06", "Se -0.01 3.86 -1.56", "Mo 1.67 4.83 0.05", "Se 3.34 3.80 1.63", "Se 3.27 3.84 -1.66", "Mo -1.70 -1.00 0.05", "Se 0.03 -1.93 1.63", "Se -0.03 -1.89 -1.66", "Mo 1.68 -0.97 -0.04", "Se 3.32 -1.93 -1.70", "Se -3.37 -2.03 1.65", "Se -3.31 -1.91 -1.66", "Se -5.07 0.91 1.71", "Se -4.92 0.98 -1.59", "Mo -3.34 1.88 0.17", "Se -2.06 0.59 2.06", "Se -1.70 0.94 -1.56"]}, "run_times": ["relaxation with r²SCAN+rVV10 in our DFT code (3 atoms): 7 s on 8 vCPUs (AMD EPYC).", "starting structures, relaxed by the learned potential PET-MAD-S 1.6 (81 atoms): 41 s on 4 vCPUs (AMD EPYC).", "r²SCAN+rVV10 relaxations in our DFT code, with searches for lower electronic states, 12 runs (81 to 82 atoms): 140 to 1,439 s each on 16 vCPUs (AMD EPYC, Intel Xeon).", "a search for resting places and paths, by the learned potential PET-MAD-S 1.6 (82 atoms): 2,051 s on 8 vCPUs (AMD EPYC).", "r²SCAN+rVV10 climbing elastic band in our DFT code, with a search for lower electronic states at its top, 6 runs (82 atoms): 1,844 to 4,749 s each on 16 vCPUs (AMD EPYC, Intel Xeon).", "single points in our DFT code, with searches for lower electronic states, by r²SCAN+rVV10, rev-vdW-DF2, RPBE, 4 runs (1 to 82 atoms): 396 to 2,210 s each on 16 vCPUs (AMD EPYC, Intel Xeon).", "HSE06+rVV10 single point in our DFT code, started from r²SCAN+rVV10's, with searches for lower electronic states, 4 runs (1 to 82 atoms): 28 to 93 s each on one H200.", "single points in our DFT code, with searches for lower electronic states, by r²SCAN+rVV10 (81 atoms): 232 s on 16 vCPUs (AMD EPYC).", "r²SCAN+rVV10 relaxation of the solid metal in our DFT code (1 atoms): 9 s on 8 vCPUs (AMD EPYC)."]}